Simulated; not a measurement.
{"material": "LaScO₃/SrSnO₃ on LaScO₃(001)", "family": "junctions of perovskite oxides", "design": {"substrate": "LaScO3", "face": "001", "first": "LaScO3", "second": "SrSnO3"}, "junction": "LaScO₃/SrSnO₃ on LaScO₃(001)", "structure": "perovskite", "substrate": "LaScO₃", "face": "(001)", "method": {"program": "dft", "version": "0.2.0 for most permittivities and relaxations of superlattices", "settings": "PAW at 520 eV. Each layer is relaxed in r²SCAN as a strained bulk crystal. Its band edges are those of a dielectric-dependent hybrid, which is PBE0 with its share of exact exchange set once to the inverse of the layer's electronic permittivity in r²SCAN. r²SCAN adds the shifts from a finer k-mesh and from spin–orbit coupling. The potentials at the atoms of an r²SCAN superlattice line up the two layers, whose middles are held while the interfaces relax, and the barriers are the mean of its two interfaces'."}, "check_against_measurements": {"summary": "The barrier for holes was compared with five measured junctions (Schafranek et al., 2011; Treske et al., 2015; Baniecki et al., 2017; Kim et al., 2019; Hoffmann et al., 2026), which are too few for a verdict. Two of the five are photoemission values that their authors think 0.3 and 0.4 eV too small, and two more junctions were left out since laboratories disagree. Its mean error was 0.58 eV in a value, more than the measured values' mean size of 0.34 eV, and 0.43 eV in a change between two junctions, which beats predicting no change (0.73 eV) only through one of the five. Two barriers calculated as 1.1 eV were measured as 0.16 and 0.30 eV, and one calculated as −0.54 eV as 0.15 eV. HSE06, which hadn't been chosen beforehand, did better on the same five, with 0.37 eV in a value and 0.16 eV in a change. The barrier for electrons did worse than predicting no change, with a mean error of 1.2 eV on six junctions, whose values were derived from valence offsets and gaps, or from tunnelling fits that their authors call underestimates (Kim et al., 2017 and 2019; Cho et al., 2021). Alloys and the gaps are unchecked.", "properties": {"barrier for holes": {"bar": "missed, with too few cases, an error in a change of 0.43 eV, against a bar of 0.35 and 0.73 for predicting no change, and an error in a value of 0.58 eV, against a bar of 0.17", "least_change_taken_as_resolved": "0.75 eV"}}, "failed": {"barrier for electrons": "an error in a change of 0.83 eV, against a bar of 0.13 and 0.27 for predicting no change"}}, "warnings": "An alloy is one small ordered cell, the interfaces are undoped, and the atoms don't vibrate. Whether a layer could be grown, or would relax its strain, separate or take another structure, is untested. Each bulk layer keeps a centre of inversion, so a ferroelectric is calculated unpolarised. The superlattice's free planes can polarise. In five junctions with a titanate, barring their moves in the plane changed the r²SCAN line-up by up to 0.05 eV. Relaxed in the DFT code's r²SCAN, eleven alloys' lattice constants lay from 0.1% below to 0.8% above the interpolated ones, so an alloy's strains can be out by that much. Two B cations in equal amounts are in rock-salt order, whose gap may be far from a random alloy's. The layers share an AO plane at one interface and a BO₂ plane at the other, and the barriers are the mean of the two. Those planes leave no charge even where the cations' valences differ, so any electron gas is left out.", "definitions": "The barrier for electrons is the second layer's conduction edge less the first's, and that for holes is the first's valence edge less the second's. Of the four methods, the last is the result, and the only one that the check against measurements speaks of. The substrate only sets the lattice in the plane. Strain is positive under tension, against a lattice that in an alloy is interpolated linearly between calculated ones.", "barriers_from_the_first_layer_into_the_second_eV": {"r²SCAN": {"electrons": -2.075, "holes": 0.245}, "HSE06": {"electrons": -2.62, "holes": 0.361}, "dielectric-dependent hybrid": {"electrons": -2.501, "holes": 0.579}, "that hybrid with spin–orbit coupling": {"electrons": -2.504, "holes": 0.59}}, "calculated_alignment": "staggered (type II)", "layers": [{"material": "LaScO₃", "is_an_ordered_model_of_an_alloy": false, "strains_along_the_cell_vectors_in_the_plane_percent": [0.0, 0.0], "principal_strains_in_the_plane_percent": [0.0, 0.0], "strain_along_the_growth_percent": -0.12, "mean_bonds_A": {"Sc–O": 2.104}, "mean_B_O_B_angles_degrees": {"in the plane": 149.3, "across the plane": 147.5}, "electronic_permittivity_r2scan": 4.64, "share_of_exact_exchange": 0.216, "orbitals_of_the_edges_r2scan": {"valence": {"O 2p": 0.96, "La 5p": 0.011, "La 5d": 0.019, "La 4f": 0.006}, "conduction": {"O 2p": 0.022, "Sc 3d": 0.63, "La 5d": 0.099, "La 4f": 0.249}}, "gap_eV": {"r²SCAN": 4.437, "HSE06": 5.776, "dielectric-dependent hybrid": 6.172, "that hybrid with spin–orbit coupling": 6.168}, "structure_before_relaxing_A": {"symbols": ["O", "O", "O", "O", "O", "O", "O", "O", "O", "O", "O", "O", "Sc", "Sc", "Sc", "Sc", "La", "La", "La", "La"], "cell": [[5.733, 0.0, 0.0], [0.0, 5.733, 0.0], [0.0, 0.0, 8.107]], "positions": [[1.289925, 1.576575, -0.202692], [4.156425, 1.289925, 0.202692], [1.576575, 4.443075, -0.202692], [4.443075, 4.156425, 0.202692], [0.286626, 0.0, 2.02675], [2.579874, 2.8665, 2.02675], [1.289925, 1.576575, 4.256192], [4.156425, 1.289925, 3.850808], [1.576575, 4.443075, 4.256192], [4.443075, 4.156425, 3.850808], [-0.286626, 0.0, 6.08025], [3.153126, 2.8665, 6.08025], [0.0, 0.0, 0.0], [2.8665, 2.8665, 0.0], [0.0, 0.0, 4.0535], [2.8665, 2.8665, 4.0535], [2.8665, 0.0, 2.02675], [0.0, 2.8665, 2.02675], [2.8665, 0.0, 6.08025], [0.0, 2.8665, 6.08025]]}, "structure_after_relaxing_A": {"symbols": ["O", "O", "O", "O", "O", "O", "O", "O", "O", "O", "O", "O", "Sc", "Sc", "Sc", "Sc", "La", "La", "La", "La"], "cell": [[5.733, 0.0, 0.0], [0.0, 5.733, 0.0], [0.0, 0.0, 8.097501]], "positions": [[1.182107, 1.69116, 7.6738], [4.048607, 1.17534, 0.423701], [1.684393, 4.55766, 7.6738], [4.550893, 4.04184, 0.423701], [0.56364, 0.175148, 2.024375], [2.30286, 3.041648, 2.024375], [1.182107, 1.69116, 4.472452], [4.048607, 1.17534, 3.625049], [1.684393, 4.55766, 4.472452], [4.550893, 4.04184, 3.625049], [5.16936, -0.175148, 6.073126], [3.43014, 2.691352, 6.073126], [0.0, 0.0, -0.0], [2.8665, 2.8665, -0.0], [0.0, 0.0, 4.048751], [2.8665, 2.8665, 4.048751], [2.921745, -0.229547, 2.024375], [-0.055245, 2.636953, 2.024375], [2.811255, 0.229547, 6.073126], [0.055245, 3.096047, 6.073126]]}}, {"material": "SrSnO₃", "is_an_ordered_model_of_an_alloy": false, "strains_along_the_cell_vectors_in_the_plane_percent": [0.17, 0.17], "principal_strains_in_the_plane_percent": [0.17, 0.17], "strain_along_the_growth_percent": -0.19, "mean_bonds_A": {"Sn–O": 2.062}, "mean_B_O_B_angles_degrees": {"in the plane": 158.4, "across the plane": 157.8}, "electronic_permittivity_r2scan": 3.99, "share_of_exact_exchange": 0.251, "orbitals_of_the_edges_r2scan": {"valence": {"O 2p": 0.992, "Sr 4p": 0.006}, "conduction": {"O 2s": 0.235, "O 2p": 0.21, "Sn 5s": 0.455, "Sr 4s": 0.007, "Sr 5s": 0.092}}, "gap_eV": {"r²SCAN": 2.607, "HSE06": 3.516, "dielectric-dependent hybrid": 4.25, "that hybrid with spin–orbit coupling": 4.255}, "structure_before_relaxing_A": {"symbols": ["O", "O", "O", "O", "O", "O", "O", "O", "O", "O", "O", "O", "Sn", "Sn", "Sn", "Sn", "Sr", "Sr", "Sr", "Sr"], "cell": [[5.733, 0.0, 0.0], [0.0, 5.733, 0.0], [0.0, 0.0, 8.085526]], "positions": [[1.289925, 1.576575, -0.202127], [4.156425, 1.289925, 0.202127], [1.576575, 4.443075, -0.202127], [4.443075, 4.156425, 0.202127], [0.286666, 0.0, 2.021382], [2.579834, 2.8665, 2.021382], [1.289925, 1.576575, 4.24489], [4.156425, 1.289925, 3.840636], [1.576575, 4.443075, 4.24489], [4.443075, 4.156425, 3.840636], [-0.286666, 0.0, 6.064145], [3.153166, 2.8665, 6.064145], [0.0, 0.0, 0.0], [2.8665, 2.8665, 0.0], [0.0, 0.0, 4.042763], [2.8665, 2.8665, 4.042763], [2.8665, 0.0, 2.021382], [0.0, 2.8665, 2.021382], [2.8665, 0.0, 6.064145], [0.0, 2.8665, 6.064145]]}, "structure_after_relaxing_A": {"symbols": ["O", "O", "O", "O", "O", "O", "O", "O", "O", "O", "O", "O", "Sn", "Sn", "Sn", "Sn", "Sr", "Sr", "Sr", "Sr"], "cell": [[5.733, 0.0, 0.0], [0.0, 5.733, 0.0], [0.0, 0.0, 8.078538]], "positions": [[1.250129, 1.614513, 7.791094], [4.116629, 1.251987, 0.287444], [1.616371, 4.481013, 7.791094], [4.482871, 4.118487, 0.287444], [0.388344, 0.077571, 2.019635], [2.478156, 2.944071, 2.019635], [1.250129, 1.614513, 4.326713], [4.116629, 1.251987, 3.751825], [1.616371, 4.481013, 4.326713], [4.482871, 4.118487, 3.751825], [5.344656, -0.077571, 6.058904], [3.254844, 2.788929, 6.058904], [0.0, -0.0, 0.0], [2.8665, 2.8665, 0.0], [0.0, -0.0, 4.039269], [2.8665, 2.8665, 4.039269], [2.897779, -0.151206, 2.019635], [-0.031279, 2.715294, 2.019635], [2.835221, 0.151206, 6.058904], [0.031279, 3.017706, 6.058904]]}}], "superlattice": {"thicknesses_A": {"LaScO₃": 22.3, "SrSnO₃": 26.3}, "atoms_held": [1, 3, 6, 8, 11, 14, 17, 20, 23, 26, 29, 31, 34, 36, 39, 42, 45, 48, 51, 53, 56, 59, 63, 66, 70, 73, 76, 79, 82, 85, 89, 92, 95, 98, 102, 105, 108, 111, 115, 118], "structure_before_relaxing_A": {"symbols": ["O", "O", "O", "O", "O", "O", "O", "O", "O", "O", "O", "O", "O", "O", "O", "O", "O", "O", "O", "O", "O", "O", "O", "O", "O", "O", "O", "O", "O", "O", "O", "O", "O", "Sc", "Sc", "Sc", "Sc", "Sc", "Sc", "Sc", "Sc", "Sc", "Sc", "Sc", "La", "La", "La", "La", "La", "La", "La", "La", "La", "La", "La", "O", "O", "O", "O", "O", "O", "O", "O", "O", "O", "O", "O", "O", "O", "O", "O", "O", "O", "O", "O", "O", "O", "O", "O", "O", "O", "O", "O", "O", "O", "O", "O", "O", "O", "O", "O", "O", "O", "O", "Sn", "Sn", "Sn", "Sn", "Sn", "Sn", "Sn", "Sn", "Sn", "Sn", "Sn", "Sn", "Sn", "Sr", "Sr", "Sr", "Sr", "Sr", "Sr", "Sr", "Sr", "Sr", "Sr", "Sr", "Sr", "Sr"], "cell": [[5.733, 0.0, 0.0], [0.0, 5.733, 0.0], [0.0, 0.0, 48.523376]], "positions": [[1.182107, 1.69116, 48.099675], [1.182107, 1.69116, 7.6738], [1.182107, 1.69116, 15.771301], [4.048607, 1.17534, 8.521202], [4.048607, 1.17534, 16.618703], [1.684393, 4.55766, 48.099675], [1.684393, 4.55766, 7.6738], [1.684393, 4.55766, 15.771301], [4.550893, 4.04184, 8.521202], [4.550893, 4.04184, 16.618703], [0.56364, 0.175148, 2.024375], [0.56364, 0.175148, 10.121876], [0.56364, 0.175148, 18.219377], [2.30286, 3.041648, 2.024375], [2.30286, 3.041648, 10.121876], [2.30286, 3.041648, 18.219377], [1.182107, 1.69116, 4.472452], [1.182107, 1.69116, 12.569953], [1.182107, 1.69116, 20.667454], [4.048607, 1.17534, 3.625049], [4.048607, 1.17534, 11.72255], [4.048607, 1.17534, 19.820051], [1.684393, 4.55766, 4.472452], [1.684393, 4.55766, 12.569953], [1.684393, 4.55766, 20.667454], [4.550893, 4.04184, 3.625049], [4.550893, 4.04184, 11.72255], [4.550893, 4.04184, 19.820051], [5.16936, 5.557852, 6.073126], [5.16936, 5.557852, 14.170627], [3.43014, 2.691352, 6.073126], [3.43014, 2.691352, 14.170627], [3.43014, 2.691352, 22.268128], [-0.0, -0.0, -0.0], [-0.0, -0.0, 8.097501], [-0.0, -0.0, 16.195002], [2.8665, 2.8665, 8.097501], [2.8665, 2.8665, 16.195002], [-0.0, -0.0, 4.048751], [-0.0, -0.0, 12.146252], [-0.0, -0.0, 20.243753], [2.8665, 2.8665, 4.048751], [2.8665, 2.8665, 12.146252], [2.8665, 2.8665, 20.243753], [2.921745, 5.503453, 2.024375], [2.921745, 5.503453, 10.121876], [2.921745, 5.503453, 18.219377], [5.677755, 2.636953, 2.024375], [5.677755, 2.636953, 10.121876], [5.677755, 2.636953, 18.219377], [2.811255, 0.229547, 6.073126], [2.811255, 0.229547, 14.170627], [0.055245, 3.096047, 6.073126], [0.055245, 3.096047, 14.170627], [0.055245, 3.096047, 22.268128], [1.250129, 1.614513, 24.000318], [1.250129, 1.614513, 32.078856], [1.250129, 1.614513, 40.157394], [4.116629, 1.251987, 24.575206], [4.116629, 1.251987, 32.653744], [4.116629, 1.251987, 40.732282], [4.116629, 1.251987, 0.287444], [1.616371, 4.481013, 24.000318], [1.616371, 4.481013, 32.078856], [1.616371, 4.481013, 40.157394], [4.482871, 4.118487, 24.575206], [4.482871, 4.118487, 32.653744], [4.482871, 4.118487, 40.732282], [4.482871, 4.118487, 0.287444], [0.388344, 0.077571, 26.307397], [0.388344, 0.077571, 34.385935], [0.388344, 0.077571, 42.464473], [2.478156, 2.944071, 26.307397], [2.478156, 2.944071, 34.385935], [2.478156, 2.944071, 42.464473], [1.250129, 1.614513, 28.614475], [1.250129, 1.614513, 36.693013], [1.250129, 1.614513, 44.771551], [4.116629, 1.251987, 28.039587], [4.116629, 1.251987, 36.118125], [4.116629, 1.251987, 44.196663], [1.616371, 4.481013, 28.614475], [1.616371, 4.481013, 36.693013], [1.616371, 4.481013, 44.771551], [4.482871, 4.118487, 28.039587], [4.482871, 4.118487, 36.118125], [4.482871, 4.118487, 44.196663], [5.344656, 5.655429, 22.268128], [5.344656, 5.655429, 30.346666], [5.344656, 5.655429, 38.425204], [5.344656, 5.655429, 46.503742], [3.254844, 2.788929, 30.346666], [3.254844, 2.788929, 38.425204], [3.254844, 2.788929, 46.503742], [-0.0, -0.0, 24.287762], [-0.0, -0.0, 32.3663], [-0.0, -0.0, 40.444838], [2.8665, 2.8665, 24.287762], [2.8665, 2.8665, 32.3663], [2.8665, 2.8665, 40.444838], [2.8665, 2.8665, -0.0], [-0.0, -0.0, 28.327031], [-0.0, -0.0, 36.405569], [-0.0, -0.0, 44.484107], [2.8665, 2.8665, 28.327031], [2.8665, 2.8665, 36.405569], [2.8665, 2.8665, 44.484107], [2.897779, 5.581794, 26.307397], [2.897779, 5.581794, 34.385935], [2.897779, 5.581794, 42.464473], [5.701721, 2.715294, 26.307397], [5.701721, 2.715294, 34.385935], [5.701721, 2.715294, 42.464473], [2.835221, 0.151206, 22.268128], [2.835221, 0.151206, 30.346666], [2.835221, 0.151206, 38.425204], [2.835221, 0.151206, 46.503742], [0.031279, 3.017706, 30.346666], [0.031279, 3.017706, 38.425204], [0.031279, 3.017706, 46.503742]]}, "structure_after_relaxing_A": {"symbols": ["O", "O", "O", "O", "O", "O", "O", "O", "O", "O", "O", "O", "O", "O", "O", "O", "O", "O", "O", "O", "O", "O", "O", "O", "O", "O", "O", "O", "O", "O", "O", "O", "O", "Sc", "Sc", "Sc", "Sc", "Sc", "Sc", "Sc", "Sc", "Sc", "Sc", "Sc", "La", "La", "La", "La", "La", "La", "La", "La", "La", "La", "La", "O", "O", "O", "O", "O", "O", "O", "O", "O", "O", "O", "O", "O", "O", "O", "O", "O", "O", "O", "O", "O", "O", "O", "O", "O", "O", "O", "O", "O", "O", "O", "O", "O", "O", "O", "O", "O", "O", "O", "Sn", "Sn", "Sn", "Sn", "Sn", "Sn", "Sn", "Sn", "Sn", "Sn", "Sn", "Sn", "Sn", "Sr", "Sr", "Sr", "Sr", "Sr", "Sr", "Sr", "Sr", "Sr", "Sr", "Sr", "Sr", "Sr"], "cell": [[5.733, 0.0, 0.0], [0.0, 5.733, 0.0], [0.0, 0.0, 48.523376]], "positions": [[1.204689, 1.703872, 48.2647], [1.182107, 1.69116, 7.6738], [1.18007, 1.691607, 15.765627], [4.048607, 1.17534, 8.521202], [4.04186, 1.171153, 16.617789], [1.701861, 4.550095, 48.275782], [1.684393, 4.55766, 7.6738], [1.682321, 4.558431, 15.769742], [4.550893, 4.04184, 8.521202], [4.550173, 4.043309, 16.627379], [0.519153, 0.169834, 2.038133], [0.56364, 0.175148, 10.121876], [0.552732, 0.179356, 18.214972], [2.348815, 3.007746, 2.029169], [2.30286, 3.041648, 10.121876], [2.315581, 3.030261, 18.210003], [1.176429, 1.703094, 4.460269], [1.182107, 1.69116, 12.569953], [1.128384, 1.72477, 20.602613], [4.038202, 1.171732, 3.637236], [4.048607, 1.17534, 11.72255], [4.042292, 1.182767, 19.830557], [1.697712, 4.568983, 4.447887], [1.684393, 4.55766, 12.569953], [1.618989, 4.502607, 20.590705], [4.562386, 4.031578, 3.642118], [4.550893, 4.04184, 11.72255], [4.535658, 4.040577, 19.880623], [5.170355, 5.556627, 6.075652], [5.16936, 5.557852, 14.170627], [3.429225, 2.691804, 6.075178], [3.43014, 2.691352, 14.170627], [3.360471, 2.77154, 22.302922], [0.036147, 0.003287, -0.032712], [0.0, 0.0, 8.097501], [-0.004719, 0.003213, 16.194642], [2.8665, 2.8665, 8.097501], [2.866932, 2.866408, 16.194803], [-0.010141, 0.00038, 4.049291], [0.0, 0.0, 12.146252], [0.010989, 0.003233, 20.232204], [2.880888, 2.871063, 4.065523], [2.8665, 2.8665, 12.146252], [2.83352, 2.857375, 20.229909], [2.887678, 5.534552, 2.022161], [2.921745, 5.503453, 10.121876], [2.913503, 5.50693, 18.229692], [5.680981, 2.63812, 2.024849], [5.677755, 2.636953, 10.121876], [5.675467, 2.644581, 18.237292], [2.811801, 0.228702, 6.074428], [2.811255, 0.229547, 14.170627], [0.056893, 3.096586, 6.074428], [0.055245, 3.096047, 14.170627], [0.04757, 3.091618, 22.178553], [1.213992, 1.651534, 23.931342], [1.250129, 1.614513, 32.078856], [1.251599, 1.611206, 40.150844], [4.1049, 1.24211, 24.639564], [4.116629, 1.251987, 32.653744], [4.117366, 1.250196, 40.728011], [4.076945, 1.261188, 0.423702], [1.596037, 4.457181, 23.940636], [1.616371, 4.481013, 32.078856], [1.615418, 4.478818, 40.149976], [4.495926, 4.104399, 24.626988], [4.482871, 4.118487, 32.653744], [4.484243, 4.116578, 40.726997], [4.478437, 4.090978, 0.427233], [0.42058, 0.087889, 26.300257], [0.388344, 0.077571, 34.385935], [0.394576, 0.076873, 42.465755], [2.457905, 2.945271, 26.303738], [2.478156, 2.944071, 34.385935], [2.471239, 2.945838, 42.457659], [1.255456, 1.609094, 28.622058], [1.250129, 1.614513, 36.693013], [1.264663, 1.612453, 44.774466], [4.124972, 1.253383, 28.037072], [4.116629, 1.251987, 36.118125], [4.120948, 1.258677, 44.173375], [1.617142, 4.476161, 28.61664], [1.616371, 4.481013, 36.693013], [1.624789, 4.47508, 44.776057], [4.480472, 4.122543, 28.033917], [4.482871, 4.118487, 36.118125], [4.482351, 4.11607, 44.171198], [5.30231, 5.590598, 22.305181], [5.345636, 5.652738, 30.344094], [5.344656, 5.655429, 38.425204], [5.34619, 5.64579, 46.484183], [3.257314, 2.788504, 30.344147], [3.254844, 2.788929, 38.425204], [3.294786, 2.776702, 46.506792], [-0.01882, 0.006013, 24.290861], [0.0, 0.0, 32.3663], [0.001638, -0.001784, 40.446153], [2.885459, 2.862078, 24.28886], [2.8665, 2.8665, 32.3663], [2.865999, 2.865277, 40.444421], [2.847423, 2.874981, -0.008409], [0.006486, -0.002285, 28.325543], [0.0, 0.0, 36.405569], [-0.003149, -0.000497, 44.486863], [2.866521, 2.86173, 28.325587], [2.8665, 2.8665, 36.405569], [2.876597, 2.866313, 44.475724], [2.908911, 5.563479, 26.328239], [2.897779, 5.581794, 34.385935], [2.899589, 5.579284, 42.461501], [5.700479, 2.705708, 26.321891], [5.701721, 2.715294, 34.385935], [5.702814, 2.711201, 42.458481], [2.818121, 0.179491, 22.205923], [2.837385, 0.148966, 30.352995], [2.835221, 0.151206, 38.425204], [2.842685, 0.162528, 46.482534], [0.032401, 3.016585, 30.352377], [0.031279, 3.017706, 38.425204], [0.05182, 3.036145, 46.478859]]}}, "run_times": ["r²SCAN relaxation of a strained layer in the DFT code, 4 runs (20 atoms): 33 to 60 s each on 16 vCPUs (AMD EPYC, Intel Xeon).", "r²SCAN bands and permittivity of a strained layer in the DFT code, 2 runs (20 atoms): 61 to 63 s each on 16 vCPUs (AMD EPYC).", "r²SCAN, HSE06, dielectric-dependent hybrid and spin–orbit levels of a strained layer in the DFT code, 2 runs (20 atoms): 98 to 133 s each on 16 vCPUs (AMD EPYC).", "r²SCAN relaxation of the superlattice (120 atoms): 218 s on 16 vCPUs (AMD EPYC)."]}